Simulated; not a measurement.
{"formula": "SrLaCo2Si2", "space_group": "P4mm", "property": "relaxed structure and formation energy", "method": {"name": "r²SCAN", "program": "dft", "known_error": "On layered and molecular crystals in our tests, it missed measured formation enthalpies by 0.09 eV per atom on average, and without dispersion forces made volumes 4% too large. Its competing phases and elements may have used any of our builds. Put on one zero, their energies agreed within 0.13 meV per atom in nine of ten, but about one magnetic run in fifty ended in another state."}, "notes": ["The hull is built from a list of measured and predicted phases of these elements, in the same method. Most of those were relaxed by a learned potential and then loosely by DFT, which in a few left the potential's cell as it was.", "In our tests the cohesive energies of 22 transition metals missed by 0.4 eV per atom on average, and a compound carries its elements' errors in proportion.", "The states at the Fermi level are averaged over about 0.1 eV.", "A label such as Si1 counts that element's sites, in the structure's order.", "Our list of phases has no other structure of this formula, so none was compared.", "r²SCAN puts the magnetic metals Cr, Fe and Co too low in energy beside many of their compounds, so one that has been made can seem unstable, most of all where that element is among its competing phases. In our tests, the formation energies of CoSb, Co₂P, Zr₂Co, HfCo₂, FeGe, FeSi and Cr₃Si lay about 0.1 to 0.2 eV per atom above measured ones, but those of Pt's alloys with Cr or Fe (CrPt₃, FePt, FePt₃ and Fe₃Pt) lay about as far below."], "caution": "Some of these results are doubtful; see the notes after them.", "values": {"formation_energy_eV_per_atom": -0.505, "energy_above_hull_meV_per_atom": 43, "cohesive_energy_eV_per_atom": 4.59, "band_gap_eV": 0.0, "states_at_fermi_level_per_eV_per_atom": 0.63, "unenhanced_sommerfeld_coefficient_mJ_per_K2_per_mol_of_atoms": 1.48, "density_g_per_cm3": 4.98, "volume_Å3_per_atom": 22.26, "magnetic_order": "none", "dimensions_of_bonding": 2, "is_polar": true, "nearest_neighbours_Å": {"Co–Si": 2.25, "La–Si": 3.07, "Sr–Si": 3.17}, "neighbours": {"Sr": "4 Si at 3.17 Å, 4 Co at 3.35 Å and 4 Sr at 3.88 Å [1 more Si at 3.87 Å]", "La": "4 Si at 3.07 Å, 4 Co at 3.18 Å and 4 La at 3.88 Å [1 more Si at 3.67 Å]", "Co": "4 Si at 2.25 Å, 4 Co at 2.74 Å, 2 La at 3.18 Å and 2 Sr at 3.35 Å", "Si1": "4 Co at 2.25 Å and 4 La at 3.07 Å", "Si2": "4 Co at 2.25 Å and 4 Sr at 3.17 Å"}, "shortest_distances_of_other_pairs_Å": {"Si–Si": 3.58}, "lowest_mixture_of_other_formulas": [{"formula": "LaCo2Si2", "space_group": "I4/mmm", "share_of_atoms": 0.417, "formation_energy_eV_per_atom": -0.653, "structure_is_from": "the Materials Project"}, {"formula": "Sr2Si", "space_group": "Pnma", "share_of_atoms": 0.25, "formation_energy_eV_per_atom": -0.463, "structure_is_from": "the Materials Project"}, {"formula": "LaCoSi", "space_group": "P4/nmm", "share_of_atoms": 0.25, "formation_energy_eV_per_atom": -0.642, "structure_is_from": "the Materials Project"}, {"formula": "Co", "share_of_atoms": 0.083}], "energy_above_that_mixture_meV_per_atom": 43}, "structure": {"cell": {"a": 3.881, "c": 8.866}, "sites": [["Sr", "1a", 0, 0, 0], ["La", "1b", 0.5, 0.5, 0.4082], ["Co", "2c", 0.5, 0, 0.6925], ["Si", "1a", 0, 0, 0.5634], ["Si", "1b", 0.5, 0.5, 0.822]], "relaxed_in": "r²SCAN", "before_relaxation": {"source": "a calculated one from the Open Quantum Materials Database", "space_group": "P4mm", "cell": {"a": 4.023, "c": 7.373}, "sites": [["Sr", "1a", 0, 0, 0], ["La", "1b", 0.5, 0.5, 0.3592], ["Co", "2c", 0.5, 0, 0.6694], ["Si", "1a", 0, 0, 0.5131], ["Si", "1b", 0.5, 0.5, 0.8311]]}}, "notes_on_the_results": {"notes": ["DFT reaches this structure both by itself and after a learned potential has taken the relaxation's first steps. No distortion of lower symmetry was looked for, except any that an order of spins or orbitals brings, so the crystal may be unstable against one.", "The crystal's relaxation moved far from the starting structure.", "The strongest bonds, judged by their lengths, form layers, and the shortest contact between those is Sr–La at 4.54 Å.", "The formation energy is relative to fcc Sr (ferromagnetic in r²SCAN, unlike the real metal; the moments lower that metal by about 8 meV per Sr atom), double hcp La, ferromagnetic fcc Co (lower in r²SCAN than its usual form) and diamond Si.", "No lower state came from starting with parallel or opposed spins."]}, "run_times": {"relaxation_and_ground_state": ["The learned potential PET-OMat, first guess at the structure, which DFT may not use (6 atoms): 10 s on 4 vCPUs (AMD EPYC).", "r²SCAN single point, 11 runs: from 12 s (6 atoms, 72 k-points, spin-polarised) to 57 s (12 atoms, 147 k-points, spin-polarised, light settings) on 4 vCPUs (Intel Xeon), summing to 5.2 min.", "r²SCAN single point (12 atoms, 192 k-points, spin-polarised, light settings): 26 s on 16 vCPUs (Intel Xeon).", "r²SCAN relaxation, 6 runs (6 atoms): from 29 s (294 k-points, 2 steps) to 80 s (100 k-points, spin-polarised, 7 steps) on 4 vCPUs (Intel Xeon), summing to 5.5 min.", "r²SCAN relaxation, 2 runs (6 atoms): 12 s (648 k-points, 4 steps) and 15 s (294 k-points, spin-polarised, 5 steps) on 16 vCPUs (AMD EPYC).", "r²SCAN single point with band energies (6 atoms, 294 k-points, bands at 160 k-points): 27 s on 4 vCPUs (Intel Xeon).", "Together these used 59 vCPU-minutes."]}}